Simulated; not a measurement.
{"material": "amorphous Zn₇₀Zr₃₀ oxide", "family": "amorphous oxide semiconductors", "design": {"base": "Zn", "second": "Zr", "second_percent": 30, "third": null, "third_percent": 0, "fourth": null, "fourth_percent": 0}, "nominal_atomic_percent": {"O": 56.52, "Zn": 30.43, "Zr": 13.04}, "method": "One cell of this glass, which learned potentials quenched from the melt and DFT then relaxed. One cell's values scatter about the glass's. Springs kept the hot anions from pairing. So fast a quench leaves more disorder than a real glass has, and the composition may really crystallise or unmix. VASP then calculated the cells in r²SCAN+rVV10 at one k-point, without spin. A cell counts as relaxed if no force is over 0.15 eV/Å. A learned potential proposes how the ions follow a strain or a field, and directions in which it slides are pinned. That can leave one cell's modulus a fifth too high. The moduli are Voigt's averages, an upper bound. Neighbours are counted within 1.32 times the cation's usual distance to its three nearest anions, and their means are over the cations. The mean bond length averages each kind of bond's median. The formation energy is from the elements' crystals and molecules, whose runs had their own cutoff and k-meshes, with no correction. The electrons' responses are plain r²SCAN's. ε∞ is from our DFT code, by perturbation theory on a 3×3×3 mesh, with the cells as VASP had relaxed them. The ions' part of κ is VASP's, with Born charges from a finite field at one k-point. The spectrum is VASP's, of independent electrons on a 3×3×3 mesh, with the empty bands raised by HSE06's shift. Tauc's line is fitted where α is 30,000 to 200,000 per cm, and no gap is given where it ends well below the cells' lowest transitions. The index is at 633 nm, from our DFT code's ε∞, with that spectrum's dispersion.", "check_against_measurements": {"summary": "Against measurements on dense films and bulk glasses of oxides and oxynitrides, this method's mean error, and its root-mean-square error in a change, were: density 1% low and 5% (45 cases); Young's modulus 18% low and 21% (29 cases); index 1% high and 3% (34 cases); dielectric constant κ 3% low and 37% (76 cases); Tauc gap 13% low and 23% (31 cases, and 1 with no value). Over amorphous materials of all sorts, they were 1% high and 2% for 50 bond lengths, and 1% high and 13% for 53 coordination numbers. No formation energy or thermal conductivity was compared. Those cases had ε∞ from VASP's finite field at one k-point, so the index and κ with our DFT code's ε∞ haven't been compared with measurements.", "properties": {"density": {"bar": "met", "least_change_taken_as_resolved": "12%"}, "Young's modulus": {"bar": "missed, with an error in a change of 21% (23% among films), against a bar of 11% and 64% for predicting no change", "least_change_taken_as_resolved": "26%"}, "refractive index": {"bar": "missed, with an error in a change of 4.1% among films, against a bar of 3.5% and 19% for predicting no change", "least_change_taken_as_resolved": "7%"}, "dielectric constant κ": {"bar": "missed, with an error in a change of 37% (45% among films), against a bar of 15% and 90% for predicting no change", "least_change_taken_as_resolved": "57%"}, "mean bond length": {"bar": "missed, with an error in a change of 2.7% among films, against a bar of 2% and 22% for predicting no change", "least_change_taken_as_resolved": "4%"}, "mean coordination number": {"bar": "missed, with an error in a change of 13% (15% among films), against a bar of 10% and 69% for predicting no change", "least_change_taken_as_resolved": "17%"}}}, "known_limit": "In the comparison with measurements, five of nine films with much La or Zr had a calculated κ of 1.6 to 1.8 times the measured one, though two of LaLuO₃ had a third too little. So a rise in κ that comes from adding either may not be real.", "atoms_in_the_cell": {"O": 56, "Zn": 30, "Zr": 13}, "density_g_per_cm3": 5.402, "youngs_modulus_gpa": 110.078, "mean_coordination": 4.698, "mean_bond_length_angstrom": 2.034, "formation_energy_ev_per_atom": -2.352, "static_dielectric_constant": 17.731, "refractive_index": 2.081, "bulk_modulus_gpa": 99.764, "shear_modulus_gpa": 41.82, "electronic_dielectric_constant": 4.177, "hse06_gap_between_levels_at_gamma_ev": 3.792, "failures": [], "structure_from_the_learned_potential": {"cubic_cell_side_angstrom": 10.789, "positions_angstrom": {"O": [[5.443, 6.895, 1.412], [7.618, 0.008, 9.414], [7.56, 6.736, 8.667], [7.082, 10.732, 1.682], [1.988, 5.473, 0.129], [10.518, 10.663, 8.388], [2.178, 8.44, 0.253], [3.505, 7.434, 4.242], [9.798, 5.554, 10.647], [4.744, 4.141, 0.811], [1.178, 1.731, 3.395], [2.659, 10.562, 9.035], [4.308, 9.707, 2.053], [9.511, 1.09, 2.378], [7.167, 3.755, 5.424], [10.071, 10.659, 0.314], [8.633, 2.883, 10.369], [2.034, 0.119, 1.401], [6.373, 0.907, 4.683], [3.556, 3.108, 8.833], [1.511, 2.285, 7.155], [7.858, 8.249, 0.568], [7.156, 5.379, 0.039], [8.148, 9.523, 6.624], [4.642, 6.255, 9.381], [10.16, 8.055, 1.96], [4.877, 6.168, 6.316], [10.49, 3.504, 1.662], [10.202, 6.646, 5.08], [9.031, 4.824, 7.073], [2.149, 2.889, 0.945], [5.976, 8.98, 4.143], [4.135, 3.426, 5.433], [10.689, 4.082, 8.677], [2.181, 5.348, 6.517], [6.582, 4.045, 8.435], [10.508, 1.152, 5.671], [5.148, 9.035, 10.021], [7.485, 6.756, 5.854], [10.502, 7.585, 7.847], [4.507, 1.758, 2.856], [6.973, 3.19, 2.535], [10.213, 3.898, 4.929], [4.71, 0.961, 10.63], [8.851, 1.974, 7.627], [5.798, 1.189, 7.373], [5.146, 4.907, 3.559], [0.45, 1.998, 10.11], [9.071, 9.679, 3.779], [3.211, 0.08, 5.048], [2.641, 7.812, 8.41], [1.026, 9.429, 3.628], [2.192, 4.829, 3.358], [5.275, 9.291, 6.936], [8.141, 5.737, 2.906], [1.438, 9.482, 6.448]], "Zn": [[6.315, 10.569, 10.773], [2.868, 0.829, 3.274], [7.058, 2.668, 7.074], [5.655, 0.037, 2.959], [4.051, 2.329, 1.057], [4.999, 4.351, 9.667], [9.488, 0.025, 6.742], [5.738, 7.804, 5.631], [0.448, 6.23, 6.675], [4.939, 0.175, 5.842], [2.95, 4.627, 1.599], [8.612, 2.736, 1.672], [1.629, 0.673, 6.029], [3.037, 3.494, 6.991], [0.663, 3.642, 3.465], [3.56, 6.318, 7.672], [4.859, 8.015, 2.854], [4.788, 1.644, 8.856], [4.016, 9.196, 8.312], [1.984, 1.652, 8.996], [2.508, 8.975, 4.817], [6.523, 5.552, 7.167], [8.63, 7.658, 7.246], [9.085, 6.592, 1.311], [2.989, 6.899, 10.251], [10.533, 0.338, 3.937], [7.499, 9.961, 4.793], [6.769, 10.237, 7.811], [1.162, 8.788, 1.802], [10.325, 8.143, 3.984]], "Zr": [[9.306, 1.093, 9.577], [8.563, 4.756, 9.217], [3.461, 10.015, 0.3], [5.742, 2.882, 4.202], [8.62, 5.316, 4.898], [0.535, 1.461, 1.37], [0.992, 9.084, 8.273], [8.839, 9.79, 1.686], [6.406, 7.3, 10.348], [3.539, 5.419, 4.714], [0.547, 4.16, 10.628], [10.348, 3.108, 6.798], [6.358, 5.076, 1.893]]}}, "structure_relaxed_by_dft": {"cubic_cell_side_angstrom": 10.752, "positions_angstrom": {"O": [[5.396, 6.855, 1.392], [7.577, 10.739, 9.407], [7.516, 6.695, 8.621], [7.039, 10.702, 1.704], [1.958, 5.531, 0.151], [10.49, 10.611, 8.408], [1.965, 8.545, 10.726], [3.482, 7.411, 4.262], [9.746, 5.558, 10.6], [4.737, 4.11, 0.832], [1.169, 1.752, 3.372], [2.695, 10.59, 8.943], [4.251, 9.604, 1.969], [9.467, 1.106, 2.376], [7.126, 3.76, 5.412], [10.048, 10.615, 0.338], [8.589, 2.879, 10.342], [2.023, 0.124, 1.38], [6.384, 0.91, 4.692], [3.568, 3.109, 8.82], [1.513, 2.281, 7.167], [7.808, 8.223, 0.576], [7.111, 5.342, 0.024], [8.133, 9.47, 6.615], [4.611, 6.228, 9.368], [10.15, 8.056, 1.959], [4.907, 6.106, 6.254], [10.448, 3.519, 1.651], [10.22, 6.637, 5.086], [8.95, 4.788, 7.041], [2.147, 2.896, 0.9], [5.966, 8.943, 4.073], [4.11, 3.394, 5.399], [10.66, 4.111, 8.633], [2.201, 5.32, 6.492], [6.556, 3.999, 8.408], [10.492, 1.145, 5.692], [5.1, 8.991, 9.942], [7.49, 6.749, 5.788], [10.461, 7.533, 7.903], [4.472, 1.685, 2.883], [6.936, 3.172, 2.52], [10.199, 3.887, 4.921], [4.682, 0.944, 10.618], [8.835, 1.958, 7.626], [5.783, 1.164, 7.362], [5.124, 4.888, 3.543], [0.42, 2.015, 10.076], [9.059, 9.658, 3.793], [3.19, 0.057, 5.087], [2.659, 7.765, 8.292], [1.067, 9.43, 3.597], [2.181, 4.844, 3.311], [5.286, 9.239, 6.866], [8.143, 5.723, 2.877], [1.398, 9.405, 6.523]], "Zn": [[6.28, 10.469, 0.012], [2.814, 0.779, 3.313], [7.051, 2.618, 7.036], [5.592, 10.717, 2.965], [4.048, 2.31, 1.104], [5.004, 4.33, 9.655], [9.509, 10.715, 6.738], [5.734, 7.763, 5.582], [0.522, 6.267, 6.688], [4.926, 0.191, 5.827], [2.961, 4.644, 1.564], [8.567, 2.727, 1.654], [1.629, 0.601, 6.145], [3.045, 3.46, 6.97], [0.665, 3.661, 3.44], [3.624, 6.268, 7.63], [4.783, 7.955, 2.836], [4.822, 1.657, 8.858], [3.974, 9.199, 8.188], [2.012, 1.719, 9.024], [2.46, 8.916, 4.893], [6.553, 5.434, 7.039], [8.614, 7.612, 7.222], [9.066, 6.619, 1.285], [2.931, 6.929, 10.154], [10.486, 0.389, 3.944], [7.474, 9.925, 4.795], [6.748, 10.171, 7.798], [1.131, 8.883, 1.702], [10.346, 8.137, 3.981]], "Zr": [[9.257, 1.082, 9.559], [8.507, 4.741, 9.174], [3.428, 10.001, 0.221], [5.722, 2.856, 4.18], [8.635, 5.315, 4.867], [0.532, 1.481, 1.36], [0.975, 9.008, 8.416], [8.797, 9.765, 1.712], [6.358, 7.261, 10.284], [3.512, 5.391, 4.698], [0.536, 4.187, 10.591], [10.33, 3.09, 6.784], [6.353, 5.072, 1.9]]}}, "run_times": ["r²SCAN response to a field in our DFT code, 4 runs (99 to 101 atoms): 26 to 28 s each on one H100."]}